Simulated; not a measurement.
{"capacitor": "A film of polar (Pca2₁) Hf₀.₅Zr₀.₅O₂ (001), 8 cation planes thick, at the polar bulk's lattice, between Ti-ended TiN(111) electrodes, with V in place of all the outermost cations and 1/2 O added for each outermost cation at the top face", "model": "It's a periodic stack at 0 K, which starts as one domain with abrupt, coherent interfaces, though the search may move their outermost anions. One slab of the electrode joins the film's top to the next image's bottom, which shorts the capacitor. The cell's area is 79.2 Å², each plane has 6 of the film's cations, and the electrodes are strained onto it. The alloy is one ordered arrangement, with the same composition in every layer, so its gap can differ from a random alloy's. Unless a change is named, the film starts stoichiometric, with each face ending in half of a plane of O, one for each outermost cation. Polarisation is counted from the cubic fluorite's, with every O kept between its two planes of cations.", "method": "Plane-wave PAW DFT in VASP 6.6.1 at 520 eV, with 2 irreducible k-points, Gaussian smearing of 0.15 eV and no spin. For each face the learned potential PET-MAD proposed structures, from a basin-hopping search of the registry and the outermost atoms' places, at one orientation of the electrode. Where it found several low ones, they were ranked by three DFT steps each, in a film of 6 cation planes whose middle was held as in the bulk. The whole stack's atoms and its third cell vector were then relaxed in r²SCAN+rVV10, with PET-MAD proposing the steps. Every other method is a single point on that structure. A barrier is the distance from the Fermi level to the film's band edge, extrapolated to its outermost cations along the straight line of the electrostatic potential at its middle's atoms, whose slope is the field. In a polar (001) fluorite that line is fitted with a tail from each face, which falls to 31% a plane, so its field is the one that the middle would have without the faces' distortions. r²SCAN+rVV10's edges are those of a crystal that repeats the film's middle, on a Γ-centred mesh and without spin–orbit coupling. Each other method's edges are those, moved by its difference from r²SCAN+rVV10 in the bulk. r²SCAN+rVV10, PBEsol, LDA and RPBE, whose gaps are too small, are each self-consistent in the whole stack. The values with HSE06's edges keep r²SCAN+rVV10's potential and Fermi level in the stack. The polarisation is the Berry phase of the crystal that repeats the middle, and the displacement field adds the electrons' response to the film's field, by PBEsol's optical permittivity. A layer's offset is null where it lacks a fifth or more of the bulk's anions. A contact is a pair within 1.2 times the sum of its covalent radii, and isn't a bond where anions lie between two metals.", "known_errors": "These ideal interfaces miss our marks against measured ones, which are rough, oxidised and full of defects. Our 52 barriers with HSE06's edges are a mean of 0.6 eV (28%) off, counting three that we couldn't calculate as wholly wrong, and their changes between electrodes 0.47 eV (94%), with 71% of signs right. In GaN the Fermi level always came out too near the valence band, by up to 1.2 eV. In our own tests, HSE06 in the whole stack differed from its edges alone by a mean of 0.15 eV, and by up to 0.7 (25%). An electrode twice as thick moved two stacks' barriers by up to 0.07 eV (3%), and Quantum ESPRESSO matched VASP's PBEsol barriers to a mean of 0.01 eV (under 1%). The barriers' changes on switching also miss our mark. Eight are a mean of 0.7 eV (130%) from measured ones, which is worse than guessing no change. SrRuO₃'s screening length on BaTiO₃ is 2.1 and 3.4 times two measured ones. An electrode twice as thick moved two stacks' changes by 0.05 eV (14 and 10%). These energies have no measured values to be checked against. Faces of nearly the same energy can have very different barriers, and the search can miss a lower one. Between HfO₂, Hf₀.₅Zr₀.₅O₂ and ZrO₂ on one electrode, beyond the usual shift between those films, 30% of the barriers differed by over 0.25 eV (14% of their mean), and the worst by 2.5 eV, which can reverse the change on switching. So such a difference may come from the face that was found, and not from the film or electrode.", "numerical_checks": {"polarised_upwards": "The relaxation took 8 DFT points, and left a largest force of 0.025 eV/Å. With the faces' tails fitted, r²SCAN+rVV10's voltage across the film, as the top's barrier less the bottom's, is 0.86 V, where a plain line gives 0.81. A single point with spin ended with moments of up to 1.73 µB, on V, and an energy 1.289 eV a cell lower. A finer k-mesh moves PBEsol's barriers by up to 0.012 eV (0.3% of its gap), and the voltage across the film from 0.767 to 0.786 V (by 2%). Spin moves r²SCAN+rVV10's barriers by up to 0.389 eV (8.5% of its gap), and the voltage across the film from 0.861 to 1.242 V (by 44%).", "polarised_downwards": "The relaxation took 18 DFT points, and left a largest force of 0.025 eV/Å. With the faces' tails fitted, r²SCAN+rVV10's voltage across the film, as the top's barrier less the bottom's, is 1.64 V, where a plain line gives 1.60. A single point with spin ended with moments of up to 1.74 µB, on V, and an energy 2.284 eV a cell lower. A finer k-mesh moves PBEsol's barriers by up to 0.002 eV (0.1% of its gap), and the voltage across the film from 1.449 to 1.451 V (by 0%). Spin moves r²SCAN+rVV10's barriers by up to 0.457 eV (9.9% of its gap), and the voltage across the film from 1.637 to 2.141 V (by 31%)."}, "doubts": ["Some of these results are doubtful; see the notes after them."], "the_film's_bulk": {"lattice": "stress-free", "atoms_in_its_cell": 12, "that_cell's_r²SCAN+rVV10_edges_A": [5.245, 5.035, 5.057], "angles_deg": [90.0, 90.0, 90.0], "gaps_eV": {"r²SCAN+rVV10": 4.59, "PBEsol": 4.03, "LDA": 3.97, "RPBE": 4.14, "TASK": 5.33, "HSE06": 5.75}, "the_polar_phase's_r²SCAN+rVV10_polarisation_across_the_film_uC_per_cm2": 54.7, "its_PBEsol_optical_permittivity": 5.22}, "the_electrodes": {"crystal": "rock-salt TiN", "face": "Ti-ended TiN(111)", "r²SCAN+rVV10_bulk_a_b_c_A": [4.222, 4.222, 4.222], "principal_strains_to_fit_the_film_percent": [1.4, 1.2], "atomic_planes": 7, "atoms_in_its_first_plane": {"Ti": 10}}, "what_the_change_does": {"about": "These are against the same capacitor with no change. The changed face was searched afresh, so they include any change in its reconstruction or registry, which can outweigh a small change's own effect.", "without_the_change": "It stays polar, with 90% of the bulk's polarisation across its middle, though at a face it became distorted.", "polarised_upwards": {"outcome": "It stays polar, with 114% of the bulk's polarisation across its middle.", "shift_of_the_top's_electron_barrier_eV": {"r²SCAN+rVV10": 1.52, "PBEsol": 1.34, "LDA": 1.34, "RPBE": 1.41, "the_methods_agree_in_sign": "yes"}}, "polarised_downwards": {"outcome": "Its middle stays polar on the whole, but some of its inner layers became distorted.", "shift_of_the_top's_electron_barrier_eV": {"r²SCAN+rVV10": 1.27, "PBEsol": 1.11, "LDA": 1.13, "RPBE": 1.15, "the_methods_agree_in_sign": "yes"}}}, "polarised_upwards": {"outcome": "It stays polar, with 114% of the bulk's polarisation across its middle.", "between_the_outermost_cation_planes_A": 17.42, "barriers_at_the_bottom_and_top_eV": {"HSE06's edges on r²SCAN+rVV10's line-up": {"for_electrons": [1.47, 2.33], "for_holes": [4.32, 3.46]}, "r²SCAN+rVV10": {"for_electrons": [1.05, 1.91], "for_holes": [3.58, 2.72]}, "PBEsol": {"for_electrons": [0.88, 1.65], "for_holes": [3.17, 2.41]}, "LDA": {"for_electrons": [0.83, 1.64], "for_holes": [3.18, 2.37]}, "RPBE": {"for_electrons": [0.92, 1.73], "for_holes": [3.25, 2.44]}, "PBEsol_on_a_finer_k-mesh": {"for_electrons": [0.87, 1.66], "for_holes": [3.19, 2.4]}, "r²SCAN+rVV10_with_spin": {"for_electrons": [1.05, 2.3], "for_holes": [3.57, 2.33]}}, "upward_field_in_the_film_MV_per_cm": {"r²SCAN+rVV10": 4.9, "PBEsol": 4.4, "LDA": 4.6, "RPBE": 4.7}, "r²SCAN+rVV10_in_the_middle": {"upward_polarisation_of_its_structure_at_no_field_uC_per_cm2": 62.6, "upward_displacement_field_uC_per_cm2": 64.9, "strain_across_the_film_percent": -0.3}, "r²SCAN+rVV10_cation_planes_from_the_bottom": {"height_A": [0.0, 2.49, 5.02, 7.54, 10.07, 12.58, 15.11, 17.42], "cations'_offset_above_their_layer's_anions_A": [null, 0.31, 0.32, 0.33, 0.33, 0.33, 0.33, 0.12], "that_offset_in_the_bulk_A": [0.29, 0.29, 0.29, 0.29, 0.29, 0.29, 0.29, 0.29], "states_at_the_Fermi_level_per_eV_and_cation": [0.18, 0.0078, 0.00078, 8.2e-05, 0.00017, 0.0027, 0.039, 1.1], "nearest_phase_of_each_pair_of_neighbouring_layers": ["polar upwards", "polar upwards", "polar upwards", "polar upwards", "polar upwards", "polar upwards", "polar upwards, but distorted"], "cations'_mean_Bader_charge_e": [2.24, 2.66, 2.67, 2.67, 2.67, 2.66, 2.62, 1.48]}, "r²SCAN+rVV10_interfaces": {"bottom": {"outermost_cations_to_the_electrode's_first_plane_A": 2.8, "that_plane's_buckling_A": 0.15, "outermost_non-metals'_heights_beyond_those_cations_A": {"O": [1.43, 1.47, 1.52, 1.55, 1.7, 1.7]}, "contacts_from_the_film_to_the_electrode": [{"pair": "O–Ti", "per_nm2": 22.7, "shortest_and_mean_A": [2.07, 2.15]}, {"pair": "Zr–Ti", "per_nm2": 12.6, "shortest_and_mean_A": [2.94, 3.44]}, {"pair": "Hf–Ti", "per_nm2": 13.9, "shortest_and_mean_A": [2.96, 3.48]}], "Bader_charge_of_the_electrode's_nearer_half_e_per_nm2": 6.18, "outermost_non-metals'_mean_Bader_charges_e": {"O": -1.4}, "search": "PET-MAD relaxed 192 structures, and DFT tried 4. In J/m² over the chosen one they had 0.05, 0.00, 0.08, 0.08 in r²SCAN+rVV10, roughly, and -0.01, 0.00, 0.02, 0.09 on PET-MAD."}, "top": {"outermost_cations_to_the_electrode's_first_plane_A": 2.39, "that_plane's_buckling_A": 0.21, "outermost_non-metals'_heights_beyond_those_cations_A": {"O": [1.12, 1.14, 1.18, 1.21, 1.23, 1.26, 1.26, 1.28, 1.31]}, "contacts_from_the_film_to_the_electrode": [{"pair": "O–Ti", "per_nm2": 34.1, "shortest_and_mean_A": [2.01, 2.11]}, {"pair": "V–Ti", "per_nm2": 21.5, "shortest_and_mean_A": [2.63, 3.01]}], "the_film_is_reconstructed_here": "Its outermost cations lie up to 1.3 Å from the bulk's sites, and its atoms under the outermost cations lie up to 0.9 Å from the bulk's sites.", "Bader_charge_of_the_electrode's_nearer_half_e_per_nm2": 10.52, "outermost_non-metals'_mean_Bader_charges_e": {"O": -1.33}, "search": "PET-MAD relaxed 192 structures, and DFT tried 4. In J/m² over the chosen one they had 0.00, 0.00, 0.37, 0.29 in r²SCAN+rVV10, roughly, and -0.07, 0.00, 0.20, 0.23 on PET-MAD."}}, "r²SCAN+rVV10_structure": {"formula": "O99Hf21Zr21V6Ti40N30", "cell_A": [[5.245, 0.0, 0.0], [0.005, 15.105, 0.0], [0.443, 4.34, 29.738]], "only_these_atoms_are_printed": "those from 0.7 Å inside the outermost cations' planes to 3.7 Å outside", "atoms_x_y_z_A": "Ti 3.41 11.94 -2.89; Ti 0.81 10.42 -2.87; Ti 0.74 13.48 -2.85; Ti 0.78 4.45 -2.81; Ti 3.43 2.85 -2.80; Ti 3.28 14.97 -2.78; Ti 3.34 8.95 -2.77; Ti 0.69 1.39 -2.77; Ti 3.39 5.91 -2.75; Ti 0.77 7.41 -2.74; O 4.33 10.50 -1.70; O 1.71 11.97 -1.70; O 4.23 1.26 -1.55; O 1.45 14.90 -1.52; O 4.12 13.50 -1.47; O 1.45 9.00 -1.43; Hf 5.10 14.97 -0.06; Zr 2.52 7.52 -0.03; Zr 2.56 2.42 -0.02; Hf 5.18 4.93 -0.02; Hf 5.21 9.89 0.05; Zr 2.58 12.54 0.07; O 3.46 5.86 0.62; O 0.81 1.47 0.68; V 2.93 4.44 17.17; V 2.10 0.79 17.19; V 0.97 2.83 17.31; V 4.77 11.78 17.51; V 1.75 10.30 17.55; V 4.89 8.72 17.79; O 2.72 2.71 18.54; O 2.94 11.69 18.56; O 0.39 1.24 18.60; O 2.96 5.63 18.63; O 2.98 8.85 18.66; O 0.30 13.18 18.68; O 2.91 14.87 18.69; O 0.38 7.24 18.70; O 0.33 4.14 18.73; Ti 1.19 11.72 19.74; Ti 3.77 13.31 19.76; Ti 1.11 14.72 19.76; Ti 3.84 1.16 19.79; Ti 3.92 10.27 19.79; Ti 1.14 5.74 19.80; Ti 3.83 7.21 19.80; Ti 1.28 8.79 19.85; Ti 3.86 4.19 19.87; Ti 1.18 2.70 19.95; N 4.67 14.78 20.94; N 2.06 13.26 20.94; N 2.07 1.14 20.96; N 4.69 11.77 20.97; N 2.09 7.22 20.97; N 4.69 5.70 20.98; N 2.07 4.23 20.99; N 4.67 2.68 21.00; N 2.10 10.26 21.00; N 4.72 8.73 21.00"}}, "polarised_downwards": {"outcome": "Its middle stays polar on the whole, but some of its inner layers became distorted.", "between_the_outermost_cation_planes_A": 17.38, "barriers_at_the_bottom_and_top_eV": {"HSE06's edges on r²SCAN+rVV10's line-up": {"for_electrons": [0.98, 2.62], "for_holes": [4.79, 3.15]}, "r²SCAN+rVV10": {"for_electrons": [0.56, 2.2], "for_holes": [4.05, 2.42]}, "PBEsol": {"for_electrons": [0.45, 1.9], "for_holes": [3.6, 2.15]}, "LDA": {"for_electrons": [0.42, 1.89], "for_holes": [3.57, 2.1]}, "RPBE": {"for_electrons": [0.48, 1.98], "for_holes": [3.68, 2.18]}, "PBEsol_on_a_finer_k-mesh": {"for_electrons": [0.44, 1.9], "for_holes": [3.6, 2.15]}, "r²SCAN+rVV10_with_spin": {"for_electrons": [0.51, 2.65], "for_holes": [4.1, 1.96]}}, "upward_field_in_the_film_MV_per_cm": {"r²SCAN+rVV10": 9.4, "PBEsol": 8.3, "LDA": 8.4, "RPBE": 8.6}, "r²SCAN+rVV10_in_the_middle": {"upward_polarisation_of_its_structure_at_no_field_uC_per_cm2": -33.4, "upward_displacement_field_uC_per_cm2": -29.1, "strain_across_the_film_percent": 0.5}, "r²SCAN+rVV10_cation_planes_from_the_bottom": {"height_A": [0.0, 2.32, 4.83, 7.38, 9.92, 12.47, 15.03, 17.38], "cations'_offset_above_their_layer's_anions_A": [null, -0.12, -0.19, -0.19, -0.19, -0.18, -0.1, -0.15], "that_offset_in_the_bulk_A": [-0.29, -0.29, -0.29, -0.29, -0.29, -0.29, -0.29, -0.29], "states_at_the_Fermi_level_per_eV_and_cation": [0.32, 0.035, 0.0055, 0.00029, 0.00018, 0.0026, 0.052, 2.0], "nearest_phase_of_each_pair_of_neighbouring_layers": ["distorted", "polar downwards, but distorted", "polar downwards", "polar downwards", "polar downwards", "distorted", "distorted"], "cations'_mean_Bader_charge_e": [2.01, 2.55, 2.65, 2.67, 2.67, 2.67, 2.68, 1.76]}, "r²SCAN+rVV10_interfaces": {"bottom": {"outermost_cations_to_the_electrode's_first_plane_A": 2.66, "that_plane's_buckling_A": 0.14, "outermost_non-metals'_heights_beyond_those_cations_A": {"O": [1.28, 1.3, 1.31, 1.33, 1.49, 1.57]}, "contacts_from_the_film_to_the_electrode": [{"pair": "O–Ti", "per_nm2": 22.7, "shortest_and_mean_A": [2.08, 2.18]}, {"pair": "Hf–Ti", "per_nm2": 11.4, "shortest_and_mean_A": [2.88, 3.21]}, {"pair": "Zr–Ti", "per_nm2": 13.9, "shortest_and_mean_A": [2.93, 3.39]}], "the_film_is_reconstructed_here": "Its atoms under the outermost cations lie up to 0.9 Å from the bulk's sites.", "Bader_charge_of_the_electrode's_nearer_half_e_per_nm2": 5.88, "outermost_non-metals'_mean_Bader_charges_e": {"O": -1.41}, "search": "PET-MAD relaxed 192 structures, and DFT tried 4. In J/m² over the chosen one they had 0.00, 0.08, 0.08, 0.11 in r²SCAN+rVV10, roughly, and 0.00, 0.01, 0.04, 0.08 on PET-MAD."}, "top": {"outermost_cations_to_the_electrode's_first_plane_A": 2.55, "that_plane's_buckling_A": 0.18, "outermost_non-metals'_heights_beyond_those_cations_A": {"O": [1.31, 1.36, 1.4, 1.41, 1.41, 1.43, 1.44, 1.47, 1.5]}, "contacts_from_the_film_to_the_electrode": [{"pair": "O–Ti", "per_nm2": 34.1, "shortest_and_mean_A": [2.04, 2.09]}, {"pair": "V–Ti", "per_nm2": 21.5, "shortest_and_mean_A": [2.47, 3.15]}], "the_film_is_reconstructed_here": "Its outermost cations lie up to 1.0 Å from the bulk's sites, and its atoms under the outermost cations lie up to 0.9 Å from the bulk's sites.", "Bader_charge_of_the_electrode's_nearer_half_e_per_nm2": 10.67, "outermost_non-metals'_mean_Bader_charges_e": {"O": -1.32}, "search": "PET-MAD relaxed 192 structures, and DFT tried 3. In J/m² over the chosen one they had 0.00, 0.06, 0.20 in r²SCAN+rVV10, roughly, and 0.00, 0.09, 0.18 on PET-MAD."}}, "r²SCAN+rVV10_structure": {"formula": "O99V6Hf21Zr21Ti40N30", "cell_A": [[5.245, 0.0, 0.0], [0.005, 15.105, 0.0], [-0.08, 2.891, 29.718]], "only_these_atoms_are_printed": "those from 0.7 Å inside the outermost cations' planes to 3.7 Å outside", "atoms_x_y_z_A": "Ti 3.81 15.04 -2.75; Ti 1.15 1.46 -2.72; Ti 1.16 13.52 -2.69; Ti 1.18 7.50 -2.68; Ti 3.71 2.97 -2.68; Ti 3.83 5.94 -2.65; Ti 3.67 12.01 -2.62; Ti 3.78 8.96 -2.62; Ti 1.12 4.51 -2.61; Ti 1.14 10.50 -2.60; O 2.04 15.04 -1.57; O 4.64 1.45 -1.49; O 4.51 13.68 -1.33; O 1.94 3.02 -1.31; O 1.92 11.99 -1.30; O 4.60 4.28 -1.28; Zr 2.81 4.88 -0.13; Hf 0.21 12.35 -0.02; Zr 2.77 9.98 -0.02; Hf 0.27 2.64 -0.02; Hf 0.16 7.57 0.01; Zr 3.11 14.91 0.18; V 0.09 14.97 16.99; V 3.02 7.92 17.16; V 0.56 4.61 17.33; V 3.46 2.82 17.57; V 2.07 11.94 17.61; V 4.51 10.34 17.65; O 0.20 11.88 18.70; O 0.09 2.90 18.74; O 0.24 8.93 18.78; O 2.79 13.33 18.79; O 0.19 5.75 18.80; O 0.15 14.96 18.82; O 2.81 1.38 18.82; O 2.82 7.30 18.85; O 2.87 4.29 18.88; Ti 3.68 11.83 19.84; Ti 3.57 14.88 19.89; Ti 3.73 8.89 19.89; Ti 1.02 7.41 19.90; Ti 1.11 10.40 19.91; Ti 1.06 1.36 19.93; Ti 1.05 13.38 19.96; Ti 1.08 4.31 19.98; Ti 3.72 5.79 19.98; Ti 3.70 2.82 20.03; N 1.96 8.87 21.05; N 4.54 13.39 21.07; N 1.91 14.90 21.08; N 4.57 7.36 21.08"}}, "notes_on_the_results": {"doubts": ["With the film polarised upwards, spin moves r²SCAN+rVV10's barriers by up to 0.389 eV (8.5% of its gap), and the voltage across the film from 0.861 to 1.242 V (by 44%).", "With the film polarised downwards, it didn't keep its starting state throughout. Its middle stays polar on the whole, but some of its inner layers became distorted.", "With the film polarised downwards, spin moves r²SCAN+rVV10's barriers by up to 0.457 eV (9.9% of its gap), and the voltage across the film from 1.637 to 2.141 V (by 31%)."]}, "run_times": ["r²SCAN+rVV10 relaxation of the film's bulk crystal in VASP (12 atoms): 974 s on 32 vCPUs (AMD EPYC).", "r²SCAN+rVV10, PBEsol, LDA, RPBE, TASK band edges of the film's bulk crystal in VASP (12 atoms): 110 s on 32 vCPUs (AMD EPYC).", "HSE06 band edges of the film's bulk crystal in VASP (12 atoms): 2,856 s on 32 vCPUs (AMD EPYC).", "r²SCAN+rVV10 Berry phases and PBEsol optical permittivity of the film's bulk crystal in VASP (12 atoms): 1,084 s on 32 vCPUs (AMD EPYC).", "r²SCAN+rVV10 relaxation of an electrode's bulk crystal in VASP (8 atoms): 752 s on 16 vCPUs (AMD EPYC).", "search for an interface's structure with the learned potential PET-MAD, 4 runs (142 to 145 atoms): 795 to 835 s each on 32 vCPUs (AMD EPYC).", "first relaxation of a capacitor with the learned potential PET-MAD, 17 runs (178 to 217 atoms): 12 to 47 s each on 8 vCPUs (AMD EPYC, Intel Xeon).", "r²SCAN+rVV10 relaxation of a capacitor in VASP, with steps from PET-MAD, 20 runs (178 to 217 atoms): 3,230 to 10,525 s each on 32 vCPUs (AMD EPYC, Intel Xeon).", "r²SCAN+rVV10 single point of a capacitor in VASP, with Bader charges by critic2, 3 runs (214 to 217 atoms): 2,499 to 2,828 s each on 32 vCPUs (AMD EPYC, Intel Xeon).", "PBEsol, LDA, RPBE single points of a capacitor in VASP, 3 runs (214 to 217 atoms): 2,836 to 3,123 s each on 32 vCPUs (AMD EPYC, Intel Xeon).", "PBEsol single point of a capacitor in VASP, 3 runs (214 to 217 atoms): 1,833 to 3,536 s each on 32 vCPUs (AMD EPYC, Intel Xeon).", "r²SCAN+rVV10 single point of a capacitor with spin in VASP, 3 runs (214 to 217 atoms): 4,273 to 5,934 s each on 32 vCPUs (AMD EPYC).", "single points of a capacitor in VASP, with no result, 2 runs: 3,138 to 3,221 s each on 32 vCPUs (AMD EPYC).", "r²SCAN+rVV10 band edges and Berry phase of a crystal that repeats the film's middle in VASP, 3 runs (12 atoms): 78 to 146 s each on 32 vCPUs (AMD EPYC, Intel Xeon).", "TASK single point of a capacitor in VASP (214 atoms): 1,863 s on 32 vCPUs (AMD EPYC)."]}